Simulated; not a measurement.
{"formula": "Nb3Ir4Zn", "space_group": "P4/mmm", "property": "Mössbauer parameters", "of": {"nucleus": "193Ir"}, "method": {"name": "r²SCAN", "program": "dft", "known_error": "These runs use's own PAW data, which differ from the ground state's."}, "notes": ["Spin–orbit coupling is left out, which can move the gradients at and beside Ir. In our tests it moved some heavy elements' by next to nothing, and Bi's in Bi₂Se₃ by over half."], "values": {"sites": {"Ir1": {"isomer_shift_mm_per_s": 1.1, "quadrupole_splitting_mm_per_s": 1.03, "Vzz_1e21_V_per_m2": 6.71, "asymmetry": 0, "Vzz_axis": "along c"}, "Ir2": {"isomer_shift_mm_per_s": 0.4, "quadrupole_splitting_mm_per_s": 1.53, "Vzz_1e21_V_per_m2": 9.94, "asymmetry": 0, "Vzz_axis": "along c"}}, "mean_isomer_shift_mm_per_s": 0.75}, "structure": {"cell": {"a": 2.89, "c": 14.673}, "sites": [["Nb", "1a", 0, 0, 0], ["Nb", "2g", 0, 0, 0.2616], ["Ir", "2h", 0.5, 0.5, 0.1298], ["Ir", "2h", 0.5, 0.5, 0.3861], ["Zn", "1b", 0, 0, 0.5]], "relaxed_in": "r²SCAN", "starting_structure": "a calculated one from the Alexandria database"}, "ground_state": {"method": "r²SCAN", "program": "dft", "energy_above_hull_meV_per_atom": 59, "magnetic_order": "none"}, "notes_on_the_results": {"notes": ["The parameters are for atoms at rest. Velocities are for the γ ray of 73 keV. The splitting has the sign of eQVzz, for the ground level's tabulated quadrupole moment Q of +751 mb (Stone, IAEA, INDC(NDS)-0833, 2021). A site's number counts its element's sites in the structure's order.", "By Löwdin's projections in the DFT code, Ir1's d orbitals hold 7.92 electrons, and dxy + dx²−y² − (dxz + dyz)/2 − dz² is −0.03, with z along the axis of Vzz; Ir2's d orbitals hold 8.14 electrons, and dxy + dx²−y² − (dxz + dyz)/2 − dz² is −0.03, with z along the axis of Vzz. These counts move charge from anions to cations, so they compare only between sites with like neighbours, and to about 0.03 electron. A positive imbalance makes Vzz more positive, but uneven p orbitals, which aren't counted, often outweigh it.", "The isomer shift is against Ir metal, from the density at the nucleus by a straight line that is fitted to the measured shifts of 7 sites. So few sites make the known error itself unsure, and five of them are complex ions, which we calculated in salts of our own choice."]}, "run_times": {"this_property": ["r²SCAN single point with electric field gradients (8 atoms, 3,136 k-points): 34 s on 4 vCPUs (Intel Xeon).", "r²SCAN single point with electric field gradients on a coarser k-mesh as a check (8 atoms, 1,452 k-points): 72 s on 4 vCPUs (Intel Xeon).", "r²SCAN single point (8 atoms, 864 k-points): 22 s on 4 vCPUs (AMD EPYC).", "Together these used 8.5 vCPU-minutes."]}}